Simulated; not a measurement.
{"material": "amorphous AlGaO₃ on InGaAs₂", "family": "amorphous insulators on silicon, germanium and other cubic channels", "design": {"channel": "InGaAs2", "host": "Ga", "guest": "Al", "share": 0.5, "nitrogen": 0}, "what": "one periodic stack of amorphous AlGaO₃ and InGaAs₂(001), with two interfaces", "formula": "Al34Ga58In24As40O114", "method": "A stack is periodic, with two abrupt interfaces on InGaAs₂(001), and has no native oxide, interlayer, hydrogen or fixed charge. Both of the channel's faces end in Ga and In. The insulator has just enough extra anions to take the electrons of the faces' cut bonds. The channel is an unstrained, ordered cell of eight atoms, and not a random alloy. The insulator was melted and quenched between the faces by the learned potential PET-MAD, with every mass set to 25 u, under restraints that keep the channel whole, its back bonds free of anions, the anions apart and the film unpolarised. Then r²SCAN relaxed it for up to about eight steps at one k-point, with the channel's inner planes held, and lined up the two sides by the potentials at their atoms. The insulator's edges are medians over 6 cells of the glass alone, which PET-MAD quenched and r²SCAN relaxed. They are from PBE0 with 1/ε∞ of exact exchange, in one snapshot of PET-MAD's zero-point and 300 K vibrations. The channel's edges are HSE06's at r²SCAN's lattice, with the valence edge raised as spin–orbit coupling raises r²SCAN's. The code is our DFT code, but for the channel's lattice and spin–orbit shift and the glass's ε∞, which are VASP's.", "check_against_measurements": {"summary": "This method failed its check, against internal photoemission from one group on 12 channels and photoemission from seven groups on silicon. Between channels, a change in the insulator's conduction edge over the channel's valence edge was 0.68 eV off (root mean square), where 0.5 was allowed and predicting no change gives 0.70. A change of insulator was 0.69 eV off for electrons, against 0.64, and 0.87 for holes, against 0.92. Without silica, both were about twice as far off as predicting no change. Against internal photoemission, the conduction edges of insulators other than silica lay 0.5 eV too low on silicon, on average, and 0.5 eV too high on germanium. Barriers for holes were 0.7 eV too high on average, and Al₂O₃'s and HfO₂'s on silicon 0.9 to 2.3 eV too high. Nine of the alloy channels weren't compared, SiGe among them. The channel's gap, which the barrier for electrons subtracts, is unchecked, as are the density, the permittivity and the bonds.", "properties": {}}, "caveats": ["The potential feels no long-range field, and it sets where the ions near the interface end up, and so the interface's dipole. Melting eight pairs again in r²SCAN moved their mean barriers by up to 0.7 eV, and the standard errors leave that out.", "A stack has a gap if r²SCAN gives it over 0.3 eV at its one k-point. The others are averaged in, and the mean is unsound if they are the majority.", "By our own rule, a cell is partly crystallised if its cations' strongest Bragg peak is over half a perfect crystal's. Glassy ones have 0.15 to 0.4 of it, and some lie between.", "The hybrid's gaps of these glasses can miss those of real films by about 2 eV either way. Silica's is 9.9 eV against a measured 8.9 (Afanas'ev and Stesmans, 2000)."], "against_photoemission": "This very pair wasn't compared. In the check's Al₂O₃ on InGaAs₂, the insulator's conduction edge over the channel's valence edge is 0.27 eV below one group's measured value, and the barrier for holes is 1.33 eV above what follows from that group's gap of the insulator. This design may miss by another amount.", "this_stack": {"electron_barrier_ev": 1.251, "hole_barrier_ev": 4.056, "r2scan_gap_at_one_k_point_ev": 1.266}, "mean_of_all_stacks": {"electron_barrier_ev": 1.327, "hole_barrier_ev": 3.98, "percent_with_a_gap": 100.0}, "partly_crystallised": false, "strongest_bragg_peak_of_the_cations": 0.267, "mean_atom_of_the_channel_faces": {"bonds_to_insulator_anions": 2.312, "bonds_to_insulator_cations": 0.688, "bonds_along_the_face": 0.0, "share_with_under_four_bonds": 0.062}, "largest_force_left_ev_angstrom": 0.084, "quench_ps": 15.0, "structure_from_learned_potential": {"lattice_angstrom": [[11.782, 0.0, 0.0], [0.0, 11.782, 0.0], [0.0, 0.0, 32.132]], "sites_fractional": [["Ga", 0.9777, 0.9742, 0.4549], ["In", 0.2633, 0.258, 0.4811], ["Ga", 0.0159, 0.5225, 0.4482], ["In", 0.2279, 0.7426, 0.4688], ["Ga", 0.525, 0.0168, 0.4511], ["In", 0.7345, 0.2431, 0.457], ["Ga", 0.4706, 0.4848, 0.4411], ["In", 0.765, 0.7487, 0.4596], ["As", 0.1248, 0.3636, 0.4184], ["As", 0.3752, 0.131, 0.4175], ["As", 0.1149, 0.8696, 0.4121], ["As", 0.3651, 0.6399, 0.4114], ["As", 0.601, 0.3571, 0.4058], ["As", 0.8857, 0.1287, 0.415], ["As", 0.6155, 0.8621, 0.4132], ["As", 0.8725, 0.6184, 0.4073], ["Ga", 0.0033, 0.2496, 0.3685], ["In", 0.2475, 0.0, 0.3687], ["Ga", 0.9977, 0.7491, 0.3665], ["In", 0.245, 0.4953, 0.3673], ["Ga", 0.486, 0.2379, 0.3641], ["In", 0.7503, 0.9988, 0.3684], ["Ga", 0.496, 0.748, 0.3662], ["In", 0.7376, 0.4889, 0.3653], ["As", 0.1151, 0.125, 0.3208], ["As", 0.385, 0.375, 0.3208], ["As", 0.1151, 0.625, 0.3208], ["As", 0.385, 0.875, 0.3208], ["As", 0.6151, 0.125, 0.3208], ["As", 0.885, 0.375, 0.3208], ["As", 0.6151, 0.625, 0.3208], ["As", 0.885, 0.875, 0.3208], ["Ga", 0.0, 0.0, 0.275], ["In", 0.25, 0.25, 0.275], ["Ga", 0.0, 0.5, 0.275], ["In", 0.25, 0.75, 0.275], ["Ga", 0.5, 0.0, 0.275], ["In", 0.75, 0.25, 0.275], ["Ga", 0.5, 0.5, 0.275], ["In", 0.75, 0.75, 0.275], ["As", 0.1151, 0.375, 0.2292], ["As", 0.385, 0.125, 0.2292], ["As", 0.1151, 0.875, 0.2292], ["As", 0.385, 0.625, 0.2292], ["As", 0.6151, 0.375, 0.2292], ["As", 0.885, 0.125, 0.2292], ["As", 0.6151, 0.875, 0.2292], ["As", 0.885, 0.625, 0.2292], ["Ga", 0.0, 0.25, 0.1833], ["In", 0.25, 0.0, 0.1833], ["Ga", 0.0, 0.75, 0.1833], ["In", 0.25, 0.5, 0.1833], ["Ga", 0.5, 0.25, 0.1833], ["In", 0.75, 0.0, 0.1833], ["Ga", 0.5, 0.75, 0.1833], ["In", 0.75, 0.5, 0.1833], ["As", 0.1151, 0.125, 0.1375], ["As", 0.385, 0.375, 0.1375], ["As", 0.1151, 0.625, 0.1375], ["As", 0.385, 0.875, 0.1375], ["As", 0.6151, 0.125, 0.1375], ["As", 0.885, 0.375, 0.1375], ["As", 0.6151, 0.625, 0.1375], ["As", 0.885, 0.875, 0.1375], ["Ga", 0.007, 0.9971, 0.0908], ["In", 0.2566, 0.2435, 0.0906], ["Ga", 0.0068, 0.497, 0.0906], ["In", 0.2485, 0.7477, 0.0885], ["Ga", 0.5076, 0.9935, 0.0957], ["In", 0.7596, 0.2406, 0.0911], ["Ga", 0.5041, 0.4999, 0.0911], ["In", 0.7547, 0.7452, 0.0885], ["As", 0.1295, 0.3763, 0.0437], ["As", 0.4052, 0.1176, 0.0498], ["As", 0.1287, 0.8852, 0.038], ["As", 0.3844, 0.617, 0.0434], ["As", 0.6266, 0.3725, 0.0474], ["As", 0.8994, 0.1191, 0.0447], ["As", 0.6296, 0.8938, 0.0494], ["As", 0.9025, 0.6226, 0.0405], ["Ga", 0.0116, 0.2525, 0.0006], ["In", 0.3005, 0.9944, 0.9958], ["Ga", 0.9868, 0.7848, 0.9948], ["In", 0.2862, 0.4641, 0.9939], ["Ga", 0.533, 0.2262, 0.0022], ["In", 0.7645, 0.0148, 0.9911], ["Ga", 0.5102, 0.759, 0.0122], ["In", 0.7963, 0.451, 0.0052], ["O", 0.2749, 0.2082, 0.7892], ["O", 0.2523, 0.455, 0.7343], ["Ga", 0.1171, 0.4385, 0.7576], ["O", 0.258, 0.1207, 0.5275], ["O", 0.0487, 0.6777, 0.8696], ["Al", 0.9714, 0.2507, 0.7315], ["Ga", 0.1573, 0.1276, 0.9154], ["O", 0.0647, 0.6634, 0.4669], ["O", 0.8783, 0.2088, 0.6855], ["Al", 0.3538, 0.2467, 0.8385], ["O", 0.2607, 0.7717, 0.8947], ["O", 0.6248, 0.2767, 0.512], ["Ga", 0.3577, 0.126, 0.5731], ["Al", 0.1429, 0.9144, 0.7919], ["Ga", 0.0445, 0.4765, 0.6232], ["O", 0.5969, 0.9427, 0.7094], ["Al", 0.7887, 0.0165, 0.8801], ["Ga", 0.7898, 0.6292, 0.5538], ["O", 0.243, 0.3662, 0.9412], ["Ga", 0.6437, 0.1669, 0.9254], ["O", 0.1472, 0.9613, 0.5923], ["O", 0.8213, 0.327, 0.7476], ["O", 0.6108, 0.4192, 0.6248], ["O", 0.9133, 0.689, 0.53], ["O", 0.7921, 0.931, 0.7863], ["O", 0.8313, 0.0753, 0.9281], ["Al", 0.3106, 0.9634, 0.7156], ["Al", 0.9015, 0.0386, 0.7965], ["Al", 0.7305, 0.6815, 0.7246], ["O", 0.0743, 0.5879, 0.5836], ["Al", 0.8949, 0.4862, 0.7035], ["O", 0.4881, 0.278, 0.7577], ["Ga", 0.4838, 0.4401, 0.7712], ["O", 0.0555, 0.0298, 0.8122], ["Al", 0.9033, 0.2306, 0.5832], ["O", 0.7876, 0.4252, 0.6709], ["O", 0.7435, 0.2664, 0.9004], ["O", 0.0205, 0.793, 0.6277], ["Al", 0.5538, 0.0958, 0.7069], ["Al", 0.8874, 0.3975, 0.5194], ["O", 0.949, 0.0977, 0.7484], ["Al", 0.2153, 0.4717, 0.9045], ["O", 0.3515, 0.4975, 0.5772], ["O", 0.4122, 0.39, 0.8194], ["O", 0.8938, 0.3335, 0.9718], ["O", 0.6803, 0.172, 0.9832], ["O", 0.0307, 0.9809, 0.5108], ["Ga", 0.6547, 0.6998, 0.6398], ["O", 0.366, 0.8479, 0.7414], ["O", 0.4027, 0.854, 0.6545], ["O", 0.8317, 0.8775, 0.8663], ["O", 0.1837, 0.4205, 0.6406], ["Al", 0.5882, 0.127, 0.5245], ["O", 0.7823, 0.6492, 0.6109], ["O", 0.9417, 0.367, 0.6072], ["Al", 0.6475, 0.9397, 0.7629], ["Ga", 0.4963, 0.4986, 0.5977], ["O", 0.9548, 0.1052, 0.6061], ["O", 0.2726, 0.9197, 0.8218], ["O", 0.9518, 0.2663, 0.8712], ["O", 0.6562, 0.9037, 0.9444], ["O", 0.4022, 0.3879, 0.6406], ["Al", 0.3556, 0.2176, 0.7437], ["O", 0.6588, 0.7211, 0.8413], ["Ga", 0.6423, 0.6453, 0.8914], ["O", 0.3518, 0.593, 0.6768], ["Ga", 0.9082, 0.7438, 0.8876], ["O", 0.4166, 0.8622, 0.9761], ["Al", 0.531, 0.3614, 0.6669], ["O", 0.0141, 0.7666, 0.9383], ["Al", 0.8797, 0.0918, 0.6541], ["Ga", 0.4665, 0.4366, 0.8716], ["O", 0.8745, 0.8734, 0.4808], ["O", 0.6736, 0.0515, 0.5628], ["O", 0.2741, 0.1297, 0.9536], ["O", 0.5396, 0.9301, 0.8051], ["O", 0.9073, 0.257, 0.5311], ["O", 0.5128, 0.6494, 0.6163], ["O", 0.9794, 0.9838, 0.6693], ["Ga", 0.3848, 0.684, 0.8799], ["O", 0.6322, 0.0987, 0.7568], ["O", 0.2166, 0.1873, 0.8633], ["O", 0.2182, 0.6123, 0.5159], ["O", 0.749, 0.0364, 0.6401], ["O", 0.4093, 0.2975, 0.8876], ["O", 0.5117, 0.7266, 0.9098], ["Ga", 0.3757, 0.702, 0.6373], ["Ga", 0.1324, 0.1739, 0.8146], ["O", 0.4246, 0.9476, 0.8856], ["O", 0.4981, 0.162, 0.9458], ["O", 0.6746, 0.7646, 0.7663], ["Al", 0.7749, 0.7996, 0.8181], ["O", 0.6376, 0.8457, 0.6173], ["Ga", 0.2773, 0.3608, 0.5973], ["O", 0.602, 0.6615, 0.6934], ["O", 0.9696, 0.5673, 0.664], ["O", 0.6952, 0.7155, 0.5203], ["O", 0.7568, 0.246, 0.6048], ["O", 0.3073, 0.2698, 0.6955], ["Ga", 0.0074, 0.3968, 0.8387], ["Ga", 0.8953, 0.2293, 0.9248], ["O", 0.7816, 0.6823, 0.9172], ["Ga", 0.1722, 0.9857, 0.5328], ["O", 0.5746, 0.524, 0.549], ["O", 0.4746, 0.1477, 0.828], ["Al", 0.1336, 0.7025, 0.9142], ["Al", 0.4044, 0.8985, 0.5299], ["O", 0.5027, 0.1813, 0.5708], ["Al", 0.054, 0.039, 0.7131], ["O", 0.4842, 0.0107, 0.5087], ["Ga", 0.7293, 0.7702, 0.963], ["O", 0.8898, 0.8991, 0.5768], ["Ga", 0.7471, 0.9425, 0.5927], ["O", 0.4473, 0.7596, 0.5255], ["O", 0.6398, 0.0501, 0.8801], ["Al", 0.5799, 0.2024, 0.7921], ["Ga", 0.9055, 0.703, 0.6469], ["O", 0.431, 0.7224, 0.8266], ["O", 0.2554, 0.0161, 0.6654], ["O", 0.6095, 0.2403, 0.6851], ["O", 0.1679, 0.9714, 0.7399], ["Ga", 0.5507, 0.6555, 0.5169], ["O", 0.375, 0.4129, 0.4805], ["O", 0.4233, 0.34, 0.9867], ["O", 0.8521, 0.4121, 0.8308], ["Al", 0.2732, 0.9161, 0.878], ["Ga", 0.5458, 0.9191, 0.6555], ["O", 0.0894, 0.7806, 0.5423], ["O", 0.2522, 0.7654, 0.6119], ["O", 0.8451, 0.8493, 0.9876], ["O", 0.6238, 0.6786, 0.9851], ["Ga", 0.3985, 0.8487, 0.7953], ["Al", 0.0236, 0.6688, 0.8143], ["O", 0.1785, 0.5813, 0.9395], ["O", 0.5052, 0.4485, 0.7096], ["Al", 0.5189, 0.019, 0.8504], ["O", 0.0439, 0.5288, 0.7947], ["O", 0.3491, 0.5353, 0.8868], ["O", 0.6837, 0.2869, 0.8135], ["O", 0.04, 0.185, 0.948], ["O", 0.7914, 0.469, 0.5573], ["O", 0.0527, 0.2909, 0.7861], ["O", 0.1615, 0.9787, 0.9021], ["Ga", 0.5081, 0.8767, 0.93], ["Al", 0.4733, 0.5952, 0.7091], ["Al", 0.0583, 0.6236, 0.5232], ["O", 0.8305, 0.1095, 0.8372], ["Ga", 0.2959, 0.4846, 0.5232], ["O", 0.1386, 0.4295, 0.8625], ["Ga", 0.6313, 0.1418, 0.6103], ["O", 0.0106, 0.3963, 0.7164], ["Ga", 0.3656, 0.2576, 0.9416], ["Al", 0.1183, 0.7298, 0.5924], ["O", 0.2715, 0.8902, 0.5047], ["Ga", 0.6468, 0.43, 0.5097], ["O", 0.4545, 0.6039, 0.7622], ["Al", 0.9526, 0.843, 0.528], ["O", 0.5265, 0.0744, 0.6492], ["O", 0.6243, 0.5075, 0.789], ["Ga", 0.7589, 0.4311, 0.7862], ["O", 0.7853, 0.4104, 0.4793], ["Ga", 0.5679, 0.6606, 0.7991], ["Ga", 0.7709, 0.4047, 0.6129], ["O", 0.3701, 0.966, 0.5798], ["O", 0.7958, 0.7501, 0.6822], ["O", 0.813, 0.5632, 0.74], ["O", 0.2683, 0.2034, 0.6129], ["Ga", 0.7523, 0.2904, 0.6986], ["O", 0.6488, 0.093, 0.4732], ["O", 0.5985, 0.502, 0.8832], ["O", 0.001, 0.4846, 0.5062], ["O", 0.8793, 0.6976, 0.8247], ["Al", 0.2801, 0.9187, 0.6212], ["Al", 0.0061, 0.95, 0.6131], ["O", 0.0823, 0.7847, 0.79], ["Al", 0.8027, 0.2673, 0.8488], ["O", 0.405, 0.0824, 0.7254], ["Al", 0.2271, 0.171, 0.6656], ["Al", 0.2935, 0.4319, 0.682], ["O", 0.2285, 0.3487, 0.5407], ["O", 0.1013, 0.1744, 0.6973], ["O", 0.5841, 0.5522, 0.4735]]}, "structure_after_r2scan": {"lattice_angstrom": [[11.782, 0.0, 0.0], [0.0, 11.782, 0.0], [0.0, 0.0, 32.132]], "sites_fractional": [["Ga", 0.976, 0.9767, 0.456], ["In", 0.2584, 0.2581, 0.4815], ["Ga", 0.0138, 0.5227, 0.4493], ["In", 0.2262, 0.7422, 0.4702], ["Ga", 0.5233, 0.0195, 0.4517], ["In", 0.7325, 0.2464, 0.4583], ["Ga", 0.4629, 0.4846, 0.4407], ["In", 0.7647, 0.7528, 0.4588], ["As", 0.1209, 0.3624, 0.4195], ["As", 0.3744, 0.1336, 0.4182], ["As", 0.1135, 0.8705, 0.4134], ["As", 0.3623, 0.6423, 0.4116], ["As", 0.5996, 0.3604, 0.4065], ["As", 0.8844, 0.1309, 0.416], ["As", 0.6123, 0.8633, 0.4139], ["As", 0.8722, 0.6201, 0.408], ["Ga", 0.0022, 0.2493, 0.3682], ["In", 0.2476, 0.9999, 0.3693], ["Ga", 0.998, 0.7495, 0.3667], ["In", 0.2429, 0.494, 0.3679], ["Ga", 0.4865, 0.2386, 0.3644], ["In", 0.7496, 0.999, 0.3689], ["Ga", 0.4956, 0.7475, 0.3659], ["In", 0.7385, 0.4902, 0.3655], ["As", 0.1151, 0.125, 0.3208], ["As", 0.385, 0.375, 0.3208], ["As", 0.1151, 0.625, 0.3208], ["As", 0.385, 0.875, 0.3208], ["As", 0.6151, 0.125, 0.3208], ["As", 0.885, 0.375, 0.3208], ["As", 0.6151, 0.625, 0.3208], ["As", 0.885, 0.875, 0.3208], ["Ga", 0.0, 0.0, 0.275], ["In", 0.25, 0.25, 0.275], ["Ga", 0.0, 0.5, 0.275], ["In", 0.25, 0.75, 0.275], ["Ga", 0.5, 0.0, 0.275], ["In", 0.75, 0.25, 0.275], ["Ga", 0.5, 0.5, 0.275], ["In", 0.75, 0.75, 0.275], ["As", 0.1151, 0.375, 0.2292], ["As", 0.385, 0.125, 0.2292], ["As", 0.1151, 0.875, 0.2292], ["As", 0.385, 0.625, 0.2292], ["As", 0.6151, 0.375, 0.2292], ["As", 0.885, 0.125, 0.2292], ["As", 0.6151, 0.875, 0.2292], ["As", 0.885, 0.625, 0.2292], ["Ga", 0.0, 0.25, 0.1833], ["In", 0.25, 0.0, 0.1833], ["Ga", 0.0, 0.75, 0.1833], ["In", 0.25, 0.5, 0.1833], ["Ga", 0.5, 0.25, 0.1833], ["In", 0.75, 0.0, 0.1833], ["Ga", 0.5, 0.75, 0.1833], ["In", 0.75, 0.5, 0.1833], ["As", 0.1151, 0.125, 0.1375], ["As", 0.385, 0.375, 0.1375], ["As", 0.1151, 0.625, 0.1375], ["As", 0.385, 0.875, 0.1375], ["As", 0.6151, 0.125, 0.1375], ["As", 0.885, 0.375, 0.1375], ["As", 0.6151, 0.625, 0.1375], ["As", 0.885, 0.875, 0.1375], ["Ga", 0.0067, 0.9975, 0.0904], ["In", 0.2534, 0.2461, 0.091], ["Ga", 0.0047, 0.4986, 0.0907], ["In", 0.2473, 0.7493, 0.0888], ["Ga", 0.5052, 0.9956, 0.0953], ["In", 0.7587, 0.2423, 0.0914], ["Ga", 0.5028, 0.501, 0.0915], ["In", 0.754, 0.7462, 0.0891], ["As", 0.1254, 0.3782, 0.0442], ["As", 0.4019, 0.1215, 0.0503], ["As", 0.1259, 0.8849, 0.0379], ["As", 0.3839, 0.6195, 0.0439], ["As", 0.6234, 0.3739, 0.0482], ["As", 0.8978, 0.1215, 0.0448], ["As", 0.6292, 0.8952, 0.0498], ["As", 0.8985, 0.6238, 0.0406], ["Ga", 0.0054, 0.2578, 0.0008], ["In", 0.2945, 0.9982, 0.997], ["Ga", 0.9807, 0.7847, 0.9954], ["In", 0.2844, 0.4654, 0.9961], ["Ga", 0.5287, 0.2292, 0.0028], ["In", 0.7609, 0.0189, 0.9919], ["Ga", 0.508, 0.7619, 0.0126], ["In", 0.7864, 0.4571, 0.0046], ["O", 0.269, 0.2121, 0.7904], ["O", 0.248, 0.4576, 0.7357], ["Ga", 0.1123, 0.4406, 0.759], ["O", 0.2534, 0.122, 0.5286], ["O", 0.0421, 0.6864, 0.869], ["Al", 0.9671, 0.2541, 0.732], ["Ga", 0.1516, 0.1341, 0.9166], ["O", 0.0648, 0.6621, 0.4685], ["O", 0.8706, 0.2092, 0.6874], ["Al", 0.3472, 0.2529, 0.8395], ["O", 0.2537, 0.7785, 0.8956], ["O", 0.6156, 0.2802, 0.5129], ["Ga", 0.3532, 0.1284, 0.5737], ["Al", 0.1372, 0.9205, 0.793], ["Ga", 0.0408, 0.4775, 0.6242], ["O", 0.5923, 0.9484, 0.7104], ["Al", 0.7829, 0.0224, 0.8805], ["Ga", 0.785, 0.6302, 0.5545], ["O", 0.2383, 0.3724, 0.9425], ["Ga", 0.6379, 0.1711, 0.9259], ["O", 0.1438, 0.9626, 0.5937], ["O", 0.8181, 0.3342, 0.7482], ["O", 0.608, 0.4198, 0.6258], ["O", 0.9109, 0.6895, 0.5313], ["O", 0.7851, 0.9373, 0.7869], ["O", 0.8255, 0.081, 0.9284], ["Al", 0.3049, 0.9682, 0.7169], ["Al", 0.8952, 0.0439, 0.7976], ["Al", 0.7252, 0.6867, 0.726], ["O", 0.0708, 0.5899, 0.5852], ["Al", 0.8904, 0.4882, 0.7046], ["O", 0.4801, 0.2834, 0.7589], ["Ga", 0.4776, 0.4454, 0.7723], ["O", 0.0489, 0.0345, 0.8138], ["Al", 0.9027, 0.2317, 0.5848], ["O", 0.7834, 0.4274, 0.6721], ["O", 0.7365, 0.272, 0.9008], ["O", 0.0166, 0.7951, 0.6291], ["Al", 0.5482, 0.1012, 0.7079], ["Al", 0.8856, 0.4006, 0.5217], ["O", 0.9446, 0.1019, 0.7497], ["Al", 0.2081, 0.4779, 0.9061], ["O", 0.363, 0.4912, 0.5756], ["O", 0.4048, 0.3962, 0.8203], ["O", 0.8868, 0.3377, 0.9726], ["O", 0.6746, 0.1748, 0.9835], ["O", 0.0284, 0.9816, 0.512], ["Ga", 0.6519, 0.7057, 0.6415], ["O", 0.3595, 0.8521, 0.7425], ["O", 0.3996, 0.8575, 0.6556], ["O", 0.8254, 0.8834, 0.8664], ["O", 0.1819, 0.4253, 0.6411], ["Al", 0.5832, 0.1295, 0.525], ["O", 0.7778, 0.6572, 0.6116], ["O", 0.9436, 0.3614, 0.6113], ["Al", 0.6406, 0.9461, 0.7638], ["Ga", 0.5036, 0.5054, 0.5971], ["O", 0.9518, 0.1059, 0.6078], ["O", 0.2664, 0.9246, 0.8229], ["O", 0.9442, 0.2745, 0.8716], ["O", 0.6518, 0.9084, 0.9449], ["O", 0.3967, 0.3907, 0.6437], ["Al", 0.349, 0.2215, 0.7448], ["O", 0.6529, 0.7266, 0.8427], ["Ga", 0.6355, 0.6521, 0.8931], ["O", 0.347, 0.5975, 0.6784], ["Ga", 0.9019, 0.7508, 0.8877], ["O", 0.4139, 0.868, 0.9776], ["Al", 0.5267, 0.3672, 0.6684], ["O", 0.0061, 0.7722, 0.9383], ["Al", 0.8743, 0.0936, 0.6552], ["Ga", 0.4582, 0.443, 0.8727], ["O", 0.8739, 0.8745, 0.4813], ["O", 0.6697, 0.0541, 0.5631], ["O", 0.2674, 0.1359, 0.9552], ["O", 0.5323, 0.9358, 0.806], ["O", 0.904, 0.2595, 0.5329], ["O", 0.5103, 0.6528, 0.6184], ["O", 0.9735, 0.9854, 0.6708], ["Ga", 0.3779, 0.6902, 0.8816], ["O", 0.6248, 0.1043, 0.7581], ["O", 0.2098, 0.1943, 0.8643], ["O", 0.2167, 0.6138, 0.5193], ["O", 0.7448, 0.038, 0.6404], ["O", 0.4021, 0.3036, 0.8885], ["O", 0.5049, 0.7337, 0.911], ["Ga", 0.3723, 0.7055, 0.6386], ["Ga", 0.1261, 0.1788, 0.8157], ["O", 0.4177, 0.9547, 0.8868], ["O", 0.4922, 0.1656, 0.9459], ["O", 0.6689, 0.7697, 0.7677], ["Al", 0.7671, 0.805, 0.8184], ["O", 0.6338, 0.8503, 0.6185], ["Ga", 0.2792, 0.3636, 0.5989], ["O", 0.5966, 0.669, 0.6951], ["O", 0.9645, 0.569, 0.665], ["O", 0.696, 0.7204, 0.5196], ["O", 0.7548, 0.2468, 0.6062], ["O", 0.2974, 0.2718, 0.6972], ["Ga", 0.9999, 0.4048, 0.8403], ["Ga", 0.8883, 0.2353, 0.9253], ["O", 0.7766, 0.6879, 0.9173], ["Ga", 0.1696, 0.9857, 0.5339], ["O", 0.5944, 0.5361, 0.5518], ["O", 0.4682, 0.154, 0.8291], ["Al", 0.1255, 0.7089, 0.9141], ["Al", 0.4025, 0.9017, 0.5313], ["O", 0.4987, 0.1829, 0.5719], ["Al", 0.0483, 0.0423, 0.714], ["O", 0.4799, 0.0144, 0.5094], ["Ga", 0.7256, 0.7755, 0.9634], ["O", 0.887, 0.9015, 0.5776], ["Ga", 0.7437, 0.9449, 0.5928], ["O", 0.4484, 0.7635, 0.5287], ["O", 0.634, 0.0548, 0.8802], ["Al", 0.5728, 0.2089, 0.7931], ["Ga", 0.9013, 0.7048, 0.6475], ["O", 0.4245, 0.7274, 0.8281], ["O", 0.2504, 0.0182, 0.6666], ["O", 0.6029, 0.2457, 0.6875], ["O", 0.1631, 0.9784, 0.7414], ["Ga", 0.5517, 0.6616, 0.5174], ["O", 0.3679, 0.4123, 0.4803], ["O", 0.42, 0.3438, 0.9874], ["O", 0.8454, 0.4199, 0.8311], ["Al", 0.267, 0.9224, 0.879], ["Ga", 0.5417, 0.9242, 0.6563], ["O", 0.0864, 0.7818, 0.5436], ["O", 0.2478, 0.7681, 0.6138], ["O", 0.8407, 0.8528, 0.9888], ["O", 0.6213, 0.6813, 0.9851], ["Ga", 0.392, 0.8525, 0.7963], ["Al", 0.0169, 0.6752, 0.8138], ["O", 0.1689, 0.5886, 0.9398], ["O", 0.5047, 0.4553, 0.7112], ["Al", 0.512, 0.0247, 0.8513], ["O", 0.0384, 0.534, 0.7952], ["O", 0.3415, 0.5417, 0.8881], ["O", 0.6776, 0.2929, 0.8138], ["O", 0.0334, 0.1912, 0.9481], ["O", 0.8041, 0.4731, 0.5624], ["O", 0.0481, 0.295, 0.7863], ["O", 0.1553, 0.9854, 0.9029], ["Ga", 0.503, 0.8839, 0.9311], ["Al", 0.4684, 0.6009, 0.7106], ["Al", 0.0556, 0.6239, 0.5247], ["O", 0.8248, 0.1161, 0.8378], ["Ga", 0.2923, 0.484, 0.5236], ["O", 0.1314, 0.4364, 0.8639], ["Ga", 0.6276, 0.1443, 0.6104], ["O", 0.0072, 0.3993, 0.7171], ["Ga", 0.3601, 0.262, 0.9426], ["Al", 0.1145, 0.7319, 0.5936], ["O", 0.2698, 0.8904, 0.5065], ["Ga", 0.6376, 0.4324, 0.5091], ["O", 0.4488, 0.6094, 0.7636], ["Al", 0.9498, 0.8436, 0.5288], ["O", 0.524, 0.0794, 0.6503], ["O", 0.6182, 0.5127, 0.7906], ["Ga", 0.7554, 0.4411, 0.7859], ["O", 0.7797, 0.415, 0.4831], ["Ga", 0.562, 0.6652, 0.8007], ["Ga", 0.7699, 0.405, 0.6145], ["O", 0.3669, 0.9689, 0.5813], ["O", 0.7928, 0.752, 0.6837], ["O", 0.8068, 0.566, 0.741], ["O", 0.2664, 0.2058, 0.6143], ["Ga", 0.7466, 0.2934, 0.7001], ["O", 0.6463, 0.0964, 0.4742], ["O", 0.5893, 0.5099, 0.8841], ["O", 0.0008, 0.4841, 0.5073], ["O", 0.8728, 0.7041, 0.8236], ["Al", 0.2765, 0.9215, 0.6224], ["Al", 0.0025, 0.952, 0.6143], ["O", 0.0767, 0.7909, 0.7894], ["Al", 0.7952, 0.275, 0.8491], ["O", 0.3996, 0.0868, 0.7265], ["Al", 0.2211, 0.1733, 0.6662], ["Al", 0.2875, 0.434, 0.6832], ["O", 0.2258, 0.3502, 0.5429], ["O", 0.0936, 0.1769, 0.6971], ["O", 0.5701, 0.551, 0.476]]}, "definitions": "The barrier for holes is the channel's valence edge less the insulator's, and that for electrons is the insulator's conduction edge less the channel's. By our own rule, the glass's valence edge passes over one filled level for every 20 anions, which in oxides usually puts it 0.2 to 0.7 eV under the highest, and with nitrogen can put it further. Its conduction edge passes over up to as many empty levels that are spread over fewer than ten atoms.", "run_times": ["r²SCAN and HSE06 on the channel's crystal in our DFT code (8 atoms): 279 s on 16 vCPUs (AMD EPYC).", "melt, quench and vibrations of the glass with PET-MAD, 6 runs (125 atoms): 2,563 to 3,198 s each on 4 vCPUs (AMD EPYC).", "r²SCAN relaxation of the glass in our DFT code, 6 runs (125 atoms): 83 to 258 s each on 16 vCPUs (AMD EPYC).", "levels of the glass in our DFT code, once with HSE06 and twice with dielectric-dependent PBE0, 6 runs (125 atoms): 264 to 330 s each on 16 vCPUs (AMD EPYC).", "melt and quench of the insulator on the channel with PET-MAD, 10 runs (270 atoms): 1,640 to 2,288 s each on 16 vCPUs (AMD EPYC).", "r²SCAN relaxation of the stack in our DFT code, 10 runs (270 atoms): 268 to 981 s each on 16 vCPUs (AMD EPYC, Intel Xeon)."]}